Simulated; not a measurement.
{"formula": "KRhF6", "space_group": "R-3", "property": "lattice thermal conductivity", "of": {"temperature_K": 600}, "method": {"name": "the phonons' Boltzmann equation with three-phonon, four-phonon and isotope scattering but none by spins, and wave-like tunnelling between branches, on forces from r²SCAN", "program": "The DFT code, phono3py 4.13 and FourPhonon 1.3, with our own scripts for the force constants", "known_error": "Our test against measurement left out runs that failed such a check."}, "notes": ["The crystal is taken as perfectly ordered, and any mixing of its elements on one kind of site, as in a solid solution, would usually lower the conductivity, and greatly if their masses differ widely.", "Wavevectors q are in the reciprocal axes of the conventional cell.", "The remaining notes are on the crystal's structure and ground state.", "r²SCAN can choose the wrong magnetic order, or give one to a crystal that really has none."], "caution": "Some of these results are doubtful; see the notes after them.", "structure": {"cell": {"a": 7.405, "c": 7.244}, "sites": [["K", "3a", 0, 0, 0], ["Rh", "3b", 0, 0, 0.5], ["F", "18f", 0.0639, 0.2288, 0.651]], "relaxed_in": "r²SCAN", "starting_structure": "a calculated one from the Materials Project"}, "values": {"conductivity_W_per_m_K": null}, "ground_state": {"method": "r²SCAN", "program": "dft", "energy_above_hull_meV_per_atom": 0, "magnetic_order": "antiferromagnetic"}, "notes_on_the_results": {"notes": ["Those differ slightly, which adds to the error of any difference between the runs, and can by itself fail a check.", "The conductivity isn't settled, since the fitted force constants miss the cubic forces by 27.6%, where the limit is 25%. That is a failure of the fit, which in a magnet or a metal can come of the electrons changing their state as the atoms move.", "Its phonons' widths are on average 43.8% of their frequencies, counting none as over 100%, where we trust this perturbation theory only up to 8%. Without four-phonon scattering, whose calculated rates are unsure once they are so high, the mean width would be 16.2%. The solution itself came to 0.67 W/(m K), as a mean over directions. That and the figures below may be far off, and count as no values. In our tests, crystals that were too anharmonic mostly came out at 0.4 to 0.9 times their measured conductivities, but CuI at 4 times. The force constants were fitted to the forces in 78 randomly displaced supercells, with Born charges found by perturbation theory with PBEsol+U, on the crystal as relaxed in that, with a U of 3.5 eV on Rh.", "By direction, the solution came to 0.66 W/(m K) in the plane of a and b, and 0.69 along c.", "The forces are those of the antiferromagnetic state that was calculated, at 0 K. Its spins then have less symmetry than the crystal, so the fit averages the force constants over their domains, and misses the harmonic forces by 4.8%. Heat that the spins carry is left out, and so is their scattering of phonons. That scattering would lower the lattice's part, above all where the spins are disordered. In our test at 300 K, MnF₂, MnO and MnTe, and NiO and Fe₂O₃ with a U, came out at 0.7 to 1.4 times their measured conductivities, but Cr₂O₃ at 3.4 times.", "The heat capacity is 2.75 MJ/(m³ K). In displacements as large as classical thermal motion's, the cubic forces are 26% of the harmonic ones. The strongest bonds set that figure, which says little of a loosely held atom. Over all the modes, most of which carry little heat, the phonons' widths are on average 43.8% of their frequencies, and would be 16.2% without four-phonon scattering. Four-phonon collisions make 51% of the scattering of those that carry the heat.", "Half of the heat is carried by phonons below 41 cm⁻¹, and nine tenths below 495, in a spectrum that reaches 689 and whose widest gap runs from 302 to 463. Half is carried by free paths of over 0.67 nm, in modes that hold 1.0% of the heat capacity. Half is carried by phonons that are faster than 1.7 km/s, and half by those that live longer than 0.32 ps. These medians follow whichever modes still carry the heat, so more scattering can raise them.", "By frequency, in steps of 100 cm⁻¹ from zero, the shares of the heat are 67, 3, 8, 0, 12, 1 and 8%. By branch, counted from the lowest at each wavevector, the first 6 carry 18, 19, 27, 1, 1 and 1%, and the other 18 together 33%.", "These are the 8 modes with the largest shares of the heat on this mesh of 1,323 wavevectors, each with its number of equivalent wavevectors, its frequency, speed and lifetime, and their joint share: branch 3 at q = (1/7, 0, 0), ×6, 24 cm⁻¹, 3.2 km/s, 1.4 ps, 5.4%; branch 3 at q = (1/7, 0, 1/9), ×6, 28 cm⁻¹, 3.0 km/s, 1.4 ps, 3.7%; branch 2 at q = (1/7, 0, 0), ×6, 14 cm⁻¹, 1.9 km/s, 2.2 ps, 3.3%; branch 3 at q = (0, 1/7, 1/9), ×6, 26 cm⁻¹, 2.9 km/s, 1.2 ps, 3.1%; branch 3 at q = (0, 0, 1/9), ×2, 19 cm⁻¹, 3.5 km/s, 2.0 ps, 2.2%; branch 2 at q = (1/7, 0, 1/9), ×6, 16 cm⁻¹, 2.2 km/s, 1.1 ps, 1.7%; branch 3 at q = (1/7, 0, 2/9), ×6, 38 cm⁻¹, 2.8 km/s, 0.77 ps, 1.4%; branch 3 at q = (1/7, 1/7, 0), ×6, 41 cm⁻¹, 2.9 km/s, 0.62 ps, 1.4%. The modes nearest Γ also stand for the longer waves that the mesh misses, so their shares, and those of the lowest frequencies, depend on the mesh. The four-phonon rates are sampled at random, so the lifetime and share of a mode that is scattered mostly that way can be far off.", "It would be 38% higher without four-phonon scattering, the same with one isotope of each element, and the same by relaxation times, which treat every collision as resisting the flow. Tunnelling between modes gives 87% of it, or 0.59 W/(m K), which is left out of the shares of the heat above. In grains of 100 nm, whose walls scatter every phonon, it is 0.67 W/(m K), or 100% as much. That includes 0.59 W/(m K) of tunnelling, which was calculated again with the walls' scattering added to the modes' widths. Of the heat in those grains, tunnelling aside, half is carried below 41 cm⁻¹ and nine tenths below 495, and the lowest three branches carry 64%. With tunnelling, the conductivity within such a grain is 0.66 W/(m K) along a, 0.66 along b and 0.69 along c. Tunnelling isn't calculated again for the mean values without four-phonon scattering and with one isotope of each element, but is held at 0.59 W/(m K).", "By the fitted force constants, the lowest optical mode at Γ is 73 cm⁻¹, moving the atoms mostly perpendicular to c, with 100% of its kinetic energy on F; and the lowest mode of the waves that double the cell, at q = (0, 1/2, 1), is 47 cm⁻¹, moving the atoms mostly along c, with 43% of its kinetic energy on F, 40% on Rh and 17% on K. A mode can be low because its atoms are heavy, so these shares needn't show which atom is held most loosely.", "At 600 K its phonons are strongly damped. Heat then also shifts their frequencies, which is left out, and can change the value by a third or more.", "A separate calculation of its harmonic spectrum, by frozen waves, found no imaginary mode at its own wavevectors.", "The remaining notes are on the crystal's structure and ground state.", "In its magnetic order, a distortion strains the crystal by up to 1.1% and shifts atoms by up to 0.03 Å, which is averaged out in the structure that is given.", "Without a U, the gap in r²SCAN of a compound with moments on an open d shell can be several times too narrow.", "The ground state leaves out spin–orbit coupling, which is strong on Rh, and can change or remove the moments, and with them the order and any gap."]}, "run_times": {"this_property": ["Drawing of randomly displaced supercells: 2 s on 4 vCPUs (AMD EPYC).", "r²SCAN single point, 83 runs (spin-polarised): from 61 s (64 atoms, 18 k-points) to 6.9 min (80 atoms, 48 k-points) on 16 vCPUs (AMD EPYC), summing to 3.5 h.", "r²SCAN single point, with its SCF unconverged, 4 runs (spin-polarised): from 14 min (64 atoms, 3×3×3 k-mesh) to 24 min (80 atoms, 24 k-points) on 16 vCPUs (AMD EPYC), summing to 73 min.", "r²SCAN single point, 5 runs (spin-polarised): from 11 min (64 atoms, 18 k-points) to 2.2 h (80 atoms, 24 k-points) on 32 vCPUs (AMD EPYC), summing to 4.0 h.", "PBEsol+U single point, 4 runs (16 atoms, spin-polarised): from 9 s (24 k-points, light settings) to 17 s (48 k-points) on 4 vCPUs (AMD EPYC), summing to 55 s.", "PBEsol+U single point, 2 runs (16 atoms, spin-polarised): 18 s (160 k-points) and 23 s (192 k-points) on 16 vCPUs (AMD EPYC).", "PBEsol+U search for the lowest filling of the orbitals, 2 runs (16 atoms, 12 k-points, spin-polarised, light settings): 8 to 39 s each on 4 vCPUs (AMD EPYC).", "PBEsol+U relaxation (16 atoms, 80 k-points, spin-polarised, 8 steps): 22 s on 16 vCPUs (AMD EPYC).", "PBEsol+U single point with band energies, 2 runs (16 atoms, 160 k-points, spin-polarised): 18 s (bands at 76 k-points) and 28 s (bands at 302 k-points) on 16 vCPUs (AMD EPYC).", "PBEsol+U DFPT permittivity and Born charges with their ground state (16 atoms, 160 k-points, further k-points of its own for the field's response, spin-polarised): 1.8 min on 16 vCPUs (AMD EPYC).", "phono3py and FourPhonon, phonon Boltzmann transport with three-phonon scattering and randomly sampled four-phonon processes, after a fit of force constants to given forces (8 atoms, 1,323 three-phonon q-points): 3.9 min on 16 vCPUs (Intel Xeon).", "Together these used 206 vCPU-hours."]}}